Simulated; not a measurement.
{"what": "The least recoil energy that knocks Cl off a surface, as in sputtering and in the ion step of plasma atomic layer etching", "surface": "bare Cu(100), then modified (added Cl: 4 in the cell, or 3.9 per nm²)", "kick": "It's given to the Cl atom, along the outward normal.", "series": "Other records change the material, its ending, the modifier, its coverage, the kicked atoms or the angle.", "method": "Born–Oppenheimer molecular dynamics in plane-wave PAW DFT, with r²SCAN in VASP, a cutoff of 400 eV and no dipole correction. It has a shifted 2×2 mesh, Gaussian smearing of 0.2 eV, whose free energy it follows, and the PAW files Cl and Cu.", "search": "The kicked atoms are given one common velocity, and the rest start still, at 0 K. Velocity Verlet moves them on VASP's forces, with no thermostat and a time step that keeps each move under about 0.1 Å. As bonds stretch, the electrons are solved again from spin-polarised starts, and a lower state is taken. A trial near the threshold then goes back to about where that state became the lower. The energy that it still gains is added to the outward motion of the kicked atoms and their ligands. A trial ends once the leading atom has turned back, or has come clear, with whatever it carries, by 2.5 Å more than the covalent radii's sum and at least 4 Å, or by 0.8 Å less once it's over the whole slab and pulled by under 0.2 eV/Å. One that does neither in 1.6 ps or 700 steps, or that nears the slab's next image, counts as not leaving. One that is clear counts as leaving if it has energy to spare. That is its kinetic energy along the normal, less the binding that remains and the numerical drift of the total energy, of which a hot molecule, or one with atoms that weren't kicked, is charged only its rise's share. The binding comes from the slab and the fragment calculated apart, each neutral and as it stands. Kicks are tried until one that takes it off and one that doesn't lie within 6%. That assumes that a stronger kick never does less, which can fail where the atom runs into others or can take them with it. Where that seemed likely, a weaker kick was tried too.", "limits": "This is one site and one direction, and counts only the first flight. What leaves is taken to be neutral, and the electrons stay in their lowest state that was found. Their total spin is free to change, which a real flight may be too quick for, and would then cost more. There are no vibrations, which would spread the threshold, and no spin–orbit coupling, which would lower it for a heavy open-shell atom. It isn't the ion energy at which sputtering begins, since an ion passes on only part of its energy, and that has to be turned outwards.", "check_against_measurements": "Three thresholds in r²SCAN were checked against electron-beam damage. A threshold's largest part is the energy to free an atom, which was checked by 24 elements' cohesive energies, without zero-point or spin–orbit terms. In r²SCAN those are a mean of 0.36 eV (6%) off, and the differences between elements 0.51 eV (25%), of which 94% have the right sign. The three thresholds meet the marks that were set beforehand, but those differences miss theirs, of 20%, so a comparison between elemental solids is rough. Its bonds to other elements weren't checked.", "slab": "Cu₈₀Cl₄, over 101 Å². The slab was cut from the bulk crystal, with 5 atomic layers. The lowest 2 are held at the bulk's places. The modified layer is the lowest, in r²SCAN+rVV10 in our DFT code, of those that learned potentials proposed after 9,164 trial structures. A plasma leaves a layer that is less ordered, and often thicker. Its lattice is r²SCAN+rVV10's, from our DFT code. Its free atoms were relaxed in r²SCAN in VASP, to a largest force of 0.03 eV/Å.", "threshold_in_r²SCAN": {"eV": 3.63, "between_eV": [3.562, 3.758], "found": "where the spare energy vanishes, by interpolation", "the_Cl_leaves_just_above_it_as": "Cl", "ratio_to_the_frozen_removal_energy": 1.04}, "doubts": ["Some of these results are doubtful; see the notes after them."], "the_kicked_atoms": {"about": "In r²SCAN, before the kick. Bonds are judged by distance, up to 1.25 times the covalent radii's sum, but none is counted between a compound's cations, and only one for an H on a non-metal. Bader's charges scatter by about 0.1 e between like atoms.", "kicked_mass_Da": 35.5, "depth_of_the_Cl_under_the_highest_atom_Å": 0.0, "bonds_to_the_rest_Å": {"Cl–Cu": [2.46, 2.46, 2.47, 2.47]}, "Bader_charges_e": {"the_kicked_Cl": -0.56, "mean_of_the_atoms_that_hold_it": {"Cu": 0.12}}}, "frozen_removal_energy": {"about": "The energy to take the kicked atoms far away with every atom frozen, theirs and the slab's, as single points on the r²SCAN structure. The slab and the free atoms are each neutral, and each the lowest that a few starting spins led to. The other methods start from r²SCAN's electronic states, and only rVV10 has long-range dispersion. Nothing relaxes, so it's more than a desorption energy.", "eV": {"r²SCAN": 3.51, "r²SCAN+rVV10": 3.69, "PBEsol": 3.75, "RPBE": 2.9}, "the_methods": "agree that it costs energy", "spread_eV": 0.85, "spread_%_of_r²SCAN's": 24.3, "moments_in_r²SCAN_μB": {"free Cl": 1, "the slab that is left": 0.01}}, "trials_in_r²SCAN": [{"kick_eV": 3.562, "outcome": "Cl comes clear, but would fall back", "after_fs": 98, "steps_calculated": 32, "highest_rise_Å": 2.77, "kinetic_energy_along_the_normal_eV": 0.6, "binding_that_remains_eV": 0.69, "spare_eV": -0.07, "gained_by_changes_of_spin_state_eV": 0.01, "drift_of_the_total_energy_%_of_the_kick": -0.3}, {"kick_eV": 3.758, "outcome": "Cl leaves", "after_fs": 101, "steps_calculated": 34, "highest_rise_Å": 2.98, "kinetic_energy_along_the_normal_eV": 0.74, "binding_that_remains_eV": 0.63, "spare_eV": 0.13, "gained_by_changes_of_spin_state_eV": 0.02, "drift_of_the_total_energy_%_of_the_kick": -0.4}, {"kick_eV": 5.208, "outcome": "Cl leaves", "after_fs": 70, "steps_calculated": 33, "highest_rise_Å": 2.93, "kinetic_energy_along_the_normal_eV": 2.2, "binding_that_remains_eV": 0.59, "spare_eV": 1.61, "drift_of_the_total_energy_%_of_the_kick": 0.0}], "the_slowest_flight_that_left": {"about": "In r²SCAN, after the kick of 3.758 eV. The rise, the kinetic energy and the pull are along the normal, for the centre of mass of the kicked atoms with any ligands that hung on them, less any that have broken away. Their moment is that within the PAW spheres, which hold only part of it.", "columns": ["fs", "rise_Å", "kinetic_energy_eV", "the_cell's_potential_energy_eV", "pull_back_eV_per_Å", "moment_μB"], "rows": [[13.26, 0.58, 3.18, 0.57, 1.58, 0.0], [24.61, 1.03, 2.46, 1.26, 1.6, 0.0], [40.57, 1.56, 1.68, 2.01, 1.28, 0.0], [60.02, 2.09, 1.12, 2.54, 0.85, 0.0], [79.22, 2.53, 0.88, 2.81, 0.43, 0.3]], "hardest_pull_eV_per_Å": 1.64, "at_a_rise_of_Å": 0.76, "as_Cl_comes_clear": {"angle_from_the_normal_deg": 0, "kinetic_energy_of_its_sideways_motion_eV": 0.0, "kinetic_energy_of_the_slab_eV": 0.05, "largest_move_of_an_atom_of_the_slab_Å": 0.14}}, "least_energy_of_a_particle_that_could_give_the_kick": {"about": "By the kinematics of one elastic head-on collision, from the r²SCAN threshold. They hold only for one direct hit from behind the atom, as by an electron that has crossed a thin foil, and aren't thresholds for a plasma's ions.", "an_ion_eV": {"He": 9.96, "Ne": 3.93, "Ar": 3.64, "Kr": 4.35, "Xe": 5.42}, "an_electron_keV": 55.6}, "tests_of_the_method": {"The frozen removal energy in r²SCAN on a Γ-centred 3×3 mesh": {"eV": 3.63, "difference_eV": 0.12, "difference_%": 3.6}}, "structure": {"about": "In Å, with atoms counted from 0.", "cell": [[10.07, 0.0, 0.0], [0.0, 10.07, 0.0], [0.0, 0.0, 22.8]], "symbols": ["Cu", "Cu", "Cu", "Cu", "Cu", "Cu", "Cu", "Cu", "Cu", "Cu", "Cu", "Cu", "Cu", "Cu", "Cu", "Cu", "Cu", "Cu", "Cu", "Cu", "Cu", "Cu", "Cu", "Cu", "Cu", "Cu", "Cu", "Cu", "Cu", "Cu", "Cu", "Cu", "Cu", "Cu", "Cu", "Cu", "Cu", "Cu", "Cu", "Cu", "Cu", "Cu", "Cu", "Cu", "Cu", "Cu", "Cu", "Cu", "Cu", "Cu", "Cu", "Cu", "Cu", "Cu", "Cu", "Cu", "Cu", "Cu", "Cu", "Cu", "Cu", "Cu", "Cu", "Cu", "Cu", "Cu", "Cu", "Cu", "Cu", "Cu", "Cu", "Cu", "Cu", "Cu", "Cu", "Cu", "Cu", "Cu", "Cu", "Cu", "Cl", "Cl", "Cl", "Cl"], "positions": [[1.259, 1.259, 2.0], [1.259, 3.776, 2.0], [1.259, 6.294, 2.0], [1.259, 8.811, 2.0], [3.776, 1.259, 2.0], [3.776, 3.776, 2.0], [3.776, 6.294, 2.0], [3.776, 8.811, 2.0], [6.294, 1.259, 2.0], [6.294, 3.776, 2.0], [6.294, 6.294, 2.0], [6.294, 8.811, 2.0], [8.811, 1.259, 2.0], [8.811, 3.776, 2.0], [8.811, 6.294, 2.0], [8.811, 8.811, 2.0], [2.518, 2.518, 3.78], [2.518, 5.035, 3.78], [2.518, 7.552, 3.78], [2.518, 0.0, 3.78], [5.035, 2.518, 3.78], [5.035, 5.035, 3.78], [5.035, 7.552, 3.78], [5.035, 0.0, 3.78], [7.552, 2.518, 3.78], [7.552, 5.035, 3.78], [7.552, 7.552, 3.78], [7.552, 0.0, 3.78], [0.0, 2.518, 3.78], [0.0, 5.035, 3.78], [0.0, 7.552, 3.78], [0.0, 0.0, 3.78], [3.769, 3.784, 5.588], [3.769, 6.286, 5.589], [3.769, 8.818, 5.588], [3.769, 1.251, 5.589], [6.301, 3.783, 5.588], [6.301, 6.286, 5.589], [6.301, 8.818, 5.588], [6.301, 1.251, 5.589], [8.804, 3.784, 5.588], [8.804, 6.286, 5.589], [8.804, 8.819, 5.588], [8.804, 1.251, 5.589], [1.266, 3.784, 5.588], [1.266, 6.286, 5.589], [1.266, 8.819, 5.588], [1.266, 1.251, 5.589], [5.035, 5.034, 7.408], [5.035, 7.552, 7.353], [5.035, -0.001, 7.407], [5.035, 2.517, 7.353], [7.553, 5.034, 7.458], [7.553, 7.552, 7.408], [7.553, -0.001, 7.458], [7.553, 2.517, 7.407], [0.0, 5.034, 7.407], [0.0, 7.553, 7.353], [0.0, 0.0, 7.408], [0.0, 2.518, 7.353], [2.518, 5.034, 7.458], [2.518, 7.552, 7.407], [2.518, 0.0, 7.458], [2.518, 2.517, 7.408], [8.8, 6.282, 9.189], [6.305, 8.822, 9.189], [6.304, 1.248, 9.188], [6.305, 3.787, 9.189], [11.339, 6.283, 9.188], [8.801, 8.821, 9.19], [8.8, 1.247, 9.189], [8.801, 3.786, 9.19], [3.765, 6.282, 9.189], [1.27, 8.822, 9.189], [1.269, 1.249, 9.188], [1.27, 3.787, 9.189], [6.304, 6.283, 9.188], [3.766, 8.821, 9.189], [3.766, 1.247, 9.189], [3.766, 3.786, 9.19], [5.034, 7.554, 10.878], [5.035, 2.519, 10.878], [10.07, 7.555, 10.878], [10.07, 2.518, 10.878]], "held_atoms": [0, 1, 2, 3, 4, 5, 6, 7, 8, 9, 10, 11, 12, 13, 14, 15, 16, 17, 18, 19, 20, 21, 22, 23, 24, 25, 26, 27, 28, 29, 30, 31], "kicked_atoms": [80], "direction_of_the_kick": [0, 0, 1], "moves_of_over_0.2_Å_by_the_end_of_the_trial_at_3.758_eV": {"Cl 80": [0.0, 0.0, 2.98]}}, "notes_on_the_results": {"doubts": ["At 3.562 eV much binding remained where the trajectory stopped, 0.69 eV (19% of the kick). That usually means that the fragment still shares charge with the slab, which r²SCAN exaggerates. Any further loss to the slab is neglected.", "At 3.758 eV much binding remained where the trajectory stopped, 0.63 eV (17% of the kick). That usually means that the fragment still shares charge with the slab, which r²SCAN exaggerates. Any further loss to the slab is neglected."]}, "run_times": ["r²SCAN relaxation in VASP (84 atoms): 1,700 s on 32 vCPUs (AMD EPYC).", "single point in VASP (r²SCAN), 7 runs (83 to 84 atoms): 465 to 2,127 s each on 32 vCPUs (AMD EPYC, Intel Xeon).", "single points of a free atom or molecule in VASP, in several spin states (r²SCAN) (1 atoms): 31 s on 16 vCPUs (AMD EPYC).", "a leg of a r²SCAN trajectory in VASP, 8 runs (84 atoms): 2,889 to 7,126 s each on 32 vCPUs (AMD EPYC, Intel Xeon).", "single points in VASP (r²SCAN, r²SCAN+rVV10, PBEsol, RPBE), 2 runs (83 to 84 atoms): 801 to 875 s each on 32 vCPUs (AMD EPYC).", "single points of a free atom or molecule in VASP, in several spin states (r²SCAN, r²SCAN+rVV10, PBEsol, RPBE) (1 atoms): 41 s on 16 vCPUs (AMD EPYC).", "r²SCAN single point in VASP, with Bader's charges by critic2 (84 atoms): 552 s on 32 vCPUs (AMD EPYC)."]}